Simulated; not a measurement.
{"formula": "YbPuGe2O7", "space_group": "C2", "property": "magnetic ground state among collinear orders", "method": {"name": "r²SCAN+U (U = 1 eV on Pu)", "program": "dft", "known_error": "Our tests don't give its error for the magnetic order of a compound of Np or Pu, and it can choose the wrong order, or give one to a crystal that really has none."}, "notes": ["The moments are spins alone, and a site's is that within a sphere whose radius is about 0.4 of its atom's shortest bond.", "The values with spin–orbit coupling rest on a further run, with no atom moved and the spins started along c. All the others leave it out. A small change in an actinide's spin doesn't show that the coupling matters little.", "The polarisation is averaged over about 0.1 eV.", "r²SCAN binds trivalent Yb too weakly, by about 0.6 eV for each Yb atom beyond its usual error, and divalent YbCl₂ by 0.4, in our tests against measurement. It also puts Yb's filled 4f levels too high, which narrows the gap of a compound of divalent Yb or closes it.", "The moments on plutonium are the spins alone, without the orbital moment, which opposes the spin and is usually as large or larger. The real moments on plutonium, and their order, may be quite different, or they may vanish. With five 5f electrons plutonium's real moment is about 1 μB at most, and with six it is zero, so a larger spin here doesn't mean a larger real moment."], "caution": "Some of these results are doubtful; see the notes after them.", "structure": {"cell": {"a": 7.13, "b": 9.13, "c": 4.938, "beta": 101.09}, "sites": [["Yb", "2a", 0, 0, 0], ["Pu", "2a", 0, 0.6066, 0], ["Ge", "4c", 0.2237, 0.3121, 0.415], ["O", "2b", 0, 0.3557, 0.5], ["O", "4c", 0.1131, 0.803, 0.2733], ["O", "4c", 0.257, 0.4671, 0.2207], ["O", "4c", 0.276, 0.6532, 0.782]], "relaxed_in": "r²SCAN+U (U = 1 eV on Pu)", "starting_structure": "a calculated one from the Alexandria database"}, "values": {"magnetic_order": "ferrimagnetic", "kind_of_order_is_decided_in_this_method": false, "net_moment_μB_per_formula_unit": 4.0, "magnetisation_T": 0.3, "site_moments_μB": {"Yb": -0.73, "Pu": 4.2}, "spin_polarisation_at_fermi_level_percent": 100, "whole_band_gap_of_the_insulating_spin_eV": 3.4, "with_spin_orbit": {"sizes_of_spin_moments_μB": {"Yb": 0.62, "Pu": 4.03}, "net_spin_moment_μB_per_formula_unit": 3.95}, "without_it_on_the_same_k_points": {"sizes_of_spin_moments_μB": {"Yb": 0.74, "Pu": 4.2}, "net_spin_moment_μB_per_formula_unit": 4.0}, "list_of_orders": [{"order": "spins opposed in all of the Pu–Pu pairs at 4.94 Å, none at 5.79 Å and all of the Pu–Yb pairs at 3.59 Å", "energy_meV_per_magnetic_atom": -0.9}, {"order": "the ground state's order (spins opposed in none of the Pu–Pu pairs at 4.94 Å, none at 5.79 Å and all of the Pu–Yb pairs at 3.59 Å)", "energy_meV_per_magnetic_atom": 0}, {"order": "spins opposed in all of the Pu–Pu pairs at 4.94 Å, all at 5.79 Å and all of the Pu–Yb pairs at 3.59 Å", "energy_meV_per_magnetic_atom": 1.3}]}, "ground_state": {"method": "r²SCAN+U", "program": "dft", "energy_above_hull_meV_per_atom": 32}, "notes_on_the_results": {"notes": ["By their coarse meshes of k-points, the list's energies can be several meV off.", "The crystal's relaxation moved far from the starting structure.", "The magnetic order is undecided, since the lowest states are too close to rank with confidence. One of them has opposed spins and no net moment, and the values are for another. Spins are opposed in all of the Pu–Yb pairs at 3.59 Å and in all at 3.70 Å.", "No state is clearly lower than this one, of those found from 12 collinear starts. The list's distances and energies, per Yb or Pu atom, are from rougher runs with fewer k-points, on the structure relaxed from parallel spins. With the two compared states relaxed and with the full k-points, the lowest of them lies 0.2 meV per Yb or Pu atom below this state, which is too little to count. Some spins of a parallel start turned over by themselves, so there is no relaxed parallel state to compare with. The list leaves out further states, from +1.3 up.", "The electrons with a U may settle in several states, and this is the lowest that a search found in this cell.", "The ground state's Fermi level lies about 0.1 eV above a gap of about 0.7 eV, with 1 electron between them for every 11 atoms, and about 0.1 eV below a gap of about 1.3 eV, with 1 hole between them for every 11 atoms. It is a half-metal, with its gap in the minority spin.", "The crystal comes out as a metal with its U, which suits insulators: a U favours moments, and an order of charges or orbitals that would open a gap can be missed."]}}